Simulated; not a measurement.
{"formula": "YTiP", "space_group": "Pnma", "property": "orbital make-up of the electronic states", "method": {"name": "r²SCAN, with Löwdin's projections of the states", "program": "our DFT code", "known_error": "In our tests on 61 crystals, our DFT code and VASP agreed within 0.05 eV on a centre and 1 point on a share nine times in ten, but another choice of orbitals often changes a share by 10 to 60% of itself, and typically moves a centre by 0.1 eV, or by 0.3 for an early metal's d and 0.7 for a metal's p."}, "notes": ["Our DFT code projects the states on free atoms' orbitals, made orthogonal by Löwdin's method, and our own script averages over energy, so counts and shares are approximate.", "A shell's centre is the mean energy of the middle 80% of its filled states, over all its element's atoms, and its marks are the means around their 10% and 90% points. Its count includes its share of the bonds, so a formally empty shell has one too.", "Energies are from the Fermi level, and states are counted down to −17 eV. A shell may have gaps between its marks, so its centre is a mean and needn't be a level. Weight in a distant band can pull a mark far out, and the centre too.", "Densities of states are of both spins, and are converged to about 5%, except beside narrow peaks and in dips. Those at the Fermi level are averaged over about 0.1 eV, so beside a steep edge they take in its tail.", "The rest of the states lies in shells that aren't named, such as most elements' outer s, or in no orbital, as between the atoms. Most metals' empty p shells aren't projected on, so their neighbours' counts and shares take in part of that weight.", "The d shell of Y is wide enough to take in part of the neighbours' states, so its weight in the filled states and at the Fermi level can be too high.", "The remaining notes are on the crystal's structure and ground state.", "A non-collinear magnetic order, of which none was calculated, may be lower.", "r²SCAN can give a metal moments that are too large, or that the real one lacks, and can choose the wrong order."], "caution": "The crystal's structure or ground state is in some doubt; see the notes after the results.", "values": {"filled_shells": {"Y 4d": {"electrons_per_atom": 2.3, "centre_eV": -2.26, "lower_mark_eV": null, "upper_mark_eV": -0.4}, "Ti 3d": {"electrons_per_atom": 2.9, "centre_eV": -1.35, "lower_mark_eV": -4.2, "upper_mark_eV": -0.3}, "P 3p": {"electrons_per_atom": 3.9, "centre_eV": -3.73, "lower_mark_eV": -5.0, "upper_mark_eV": -2.6}}, "states_at_the_fermi_level_per_eV_per_atom": 0.13, "mean_states_per_eV_per_atom_in_ranges_from_the_fermi_level": {"−1.5 to 0 eV": 0.89, "−0.3 to 0 eV": 0.59, "0 to 0.3 eV": 0.28, "0 to 1.5 eV": 0.6}, "shares_at_the_fermi_level_percent": {"Ti 3d": 51, "Y 4d": 36, "P 3p": 4, "the rest": 9}, "states_at_the_fermi_level_per_eV_per_atom_of_its_element": {"Y 4d": 0.14, "Ti 3d": 0.21, "P 3p": 0.016}}, "structure": {"cell": {"a": 7.002, "b": 3.842, "c": 8.483}, "sites": [["Y", "4c", 0.0458, 0.25, 0.1692], ["Ti", "4c", 0.1263, 0.25, 0.5549], ["P", "4c", 0.2604, 0.25, 0.8668]], "relaxed_in": "r²SCAN", "starting_structure": "a calculated one from the Alexandria database"}, "ground_state": {"method": "r²SCAN", "program": "our DFT code", "energy_above_hull_meV_per_atom": 66, "magnetic_order": "antiferromagnetic"}, "notes_on_the_results": {"notes": ["Part of Y 4d lies far down, among the s bands, which pull its lower mark down to −7.5 eV, so that isn't given as a value.", "Within 1.5 eV of the Fermi level the density of states, per eV and atom and averaged over about 0.1 eV, is highest (1.30) at −0.75 eV. It stays above half of that from −1.33 to −0.18 eV. Within 1.5 eV of the Fermi level it is lowest (0.057) at the lower end of that range.", "The remaining notes are on the crystal's structure and ground state.", "Another structure of this formula, one from OQMD in space group P4/nmm, lies 46 meV per atom below the crystal.", "In its magnetic order, a distortion strains the crystal by up to 0.5% and shifts atoms by up to 0.02 Å, which is averaged out in the structure that is given.", "The ground state's bands, in r²SCAN, touch or overlap only slightly, and that functional can close a real gap."]}, "run_times": {"this_property": ["Our DFT code, r²SCAN single point with density of states (24 atoms, 5×5×5 k-mesh, 720-point k-mesh for the density of states, spin-polarised): 5.1 min on 16 vCPUs (Intel Xeon)."]}}